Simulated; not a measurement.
{"film": "amorphous AlN", "guest": "Re", "method": "Plane-wave PAW DFT in our DFT code, at Γ, in fixed periodic cells with one added atom of the guest. Many starts were proposed by a learned potential, and r²SCAN found every structure here, with a cutoff of 330 eV, coarse grids and a held total spin. Energies are single points at those structures, with a free spin and the program's search for lower electronic states, in r²SCAN, r²SCAN+rVV10 and PBEsol at 570 eV, and in HSE06 and DD-PBE0 at 510 eV. (The cutoffs are smooth, and the program's warnings quote their upper ends, 10% higher.) Another method may prefer another site, spin or path than r²SCAN's. DD-PBE0 is PBE0 with 1/ε∞ of exact exchange, here 0.23. A full shell with a wide gap was tested for a magnetic state only in r²SCAN. There is no spin–orbit coupling, and no thermal or zero-point term. A cell's highest filled and lowest empty Kohn–Sham levels are given where they lie at the guest, shifted for its images, which can put them outside the gap.", "cells": "The film is modelled by 6 periodic cells, with no surface, which were chosen from 12 for a low energy and a wide gap. First the learned potential PET-MAD-S 1.6 quenched them from the melt at a median rate of about 100 K/ps, with springs to keep hot anions from pairing. r²SCAN, in an earlier build of our DFT code, then aged each by keeping whichever of over 100 local disturbances lowered it, and r²SCAN+rVV10 relaxed it to zero stress. This record uses 3 of them.", "check_against_measurements": "We found no measured energy of solution or charge level to check these against. Ten ions' bonds in silica, two silicate glasses and As₂Se₃ were a mean of 3.7% from those in X-ray absorption, and mostly too long, which missed our mark of 3%. The measured ions have compensating charges nearby, which these lack, and six are in a glass of another composition.", "known_errors": "Cells scatter by a median 0.14 eV, and in 10 trials another seed's first search moved the stablest energy by a mean of 0.15 eV (each about 6% of a typical one), and at worst by 0.65 eV. In cells four times as large, 9 energies at charge +1 moved by a mean of 0.02 eV (about 1%), 16 at +2 by 0.10 eV (2%), and 10 at higher charges by 0.25 eV (5%), and at worst by 0.53 eV. About a tenth of charged sites have a potential that is centred away from the guest, and can be further off. VASP's r²SCAN, at the same structures, differed from 21 energies of solution by a mean of 0.04 eV (1.5%). A search twice as hard found a site over 0.1 eV lower for 16 of 81 charges, and ended that much higher for 3. Real films have rarer and deeper sites, and other defects, than a few small cells do, and their density may differ.", "film_alone": {"atoms_in_a_cell": {"Al": 54, "N": 54}, "density_g_per_cm3": 3.11, "r²SCAN_permittivity_at_Γ_as_a_median_of_three_cells": {"static": 9.71, "optical": 4.26}, "gap_at_Γ_eV": {"r²SCAN": 2.81, "r²SCAN+rVV10": 2.77, "PBEsol": 2.27, "HSE06": 3.54, "DD-PBE0": 4.12}}, "definitions": "An energy of solution is that of moving one atom from its own crystal (hcp Re, relaxed in each semilocal method on a dense mesh), or from the vacuum, to the lowest site found in a cell. Any electrons go to or from the middle of that method's gap. A real contact sets another Fermi level, and each eV higher adds the charge × 1 eV, so a negative energy needn't mean that the metal dissolves. A charge is the whole cell's, and needn't be the guest's oxidation state. Its images are corrected by Kumagai and Oba's scheme. Charges from 0 to +4 were tried. A learned potential relaxed over 100 starts in a cell, in its voids and its bonds, and at each charge r²SCAN relaxed the lowest few and some others. The guest replaces no atom, so a slow reaction with the film could end lower. A charge has values only if r²SCAN leaves no loose electron, hole or spin in the film in at least half of the cells, though the film's own bonds may take up or give a pair of electrons. A level under 0 or over the gap lies in a band. Two of the film's atoms count as bonded up to 0.33 Å over their covalent radii's sum, unless both are Si, Ge, B or P and they share two or more N, O or C neighbours. A bond is listed as broken or made only if their distance also changes by over 0.5 Å, and a metal's contacts with metals, Si or Ge aren't listed.", "stablest_charge_at_mid-gap": {"r²SCAN": "+1", "r²SCAN+rVV10": "+1", "PBEsol": "+1", "HSE06": "+1", "DD-PBE0": "+1"}, "its_mean_energy_of_solution_eV": {"from_its_crystal": {"r²SCAN": 3.96, "r²SCAN+rVV10": 3.92, "PBEsol": 3.69}, "from_the_free_atom": {"r²SCAN": -3.54, "r²SCAN+rVV10": -4.04, "PBEsol": -5.1, "HSE06": -3.31, "DD-PBE0": -3.34}}, "references'_moments_μB": {"the_free_atom": 5.0}, "mean_charge_levels_over_the_valence_edge_eV": {"r²SCAN": {"+4/+3": 0.23, "+3/+2": 0.51, "+2/+1": 0.81, "+1/0": 1.46}, "r²SCAN+rVV10": {"+4/+3": 0.24, "+3/+2": 0.52, "+2/+1": 0.8, "+1/0": 1.46}, "PBEsol": {"+4/+3": 0.08, "+3/+2": 0.41, "+2/+1": 0.56, "+1/0": 1.51}, "HSE06": {"+4/+3": 0.85, "+3/+2": 1.08, "+2/+1": 1.36, "+1/0": 2.1}, "DD-PBE0": {"+4/+3": 1.13, "+3/+2": 1.37, "+2/+1": 1.64, "+1/0": 2.4}}, "methods_agree_on": {"the_stablest_charge": true, "the_sign_from_its_crystal": true, "the_sign_from_the_free_atom": true}, "by_charge": {"0": {"mean_from_its_crystal_eV": {"r²SCAN": 4.02, "r²SCAN+rVV10": 4.0, "PBEsol": 4.06}, "mean_from_the_free_atom_eV": {"r²SCAN": -3.48, "r²SCAN+rVV10": -3.96, "PBEsol": -4.72, "HSE06": -2.98, "DD-PBE0": -3.01}, "r²SCAN_lowest_sites": {"cell 1": {"from_its_crystal_eV": 4.1, "film's_bonds_changed": {"broken": {"Al–N": 4}, "made": {"Al–N": 4}}, "neighbours_Å": "N 1.89, N 2.01, Al 2.54, Al 2.67", "guest's_Bader_charge_e": -0.47, "cell's_moment_μB": 1.0, "guest's_Hirshfeld_moment_μB": 0.81, "highest_filled_level": {"over_the_film's_valence_edge_eV": 1.38, "share_on_the_guest": 0.59}, "lowest_empty_level": {"over_the_film's_valence_edge_eV": 2.41, "share_on_the_guest": 0.42}, "atoms_within_3.6_Å_of_the_guest_xyz": "N 1.74 -0.70 0.25; N -1.67 -0.15 1.11; Al 0.06 2.34 -0.99; Al 1.58 -0.23 2.09; Al 0.53 -0.53 -2.57; Al -2.51 -1.31 -0.11; N 0.34 -1.65 2.41; N -1.43 -2.84 -0.16; Al 2.14 -2.31 -0.75; Al -1.27 -0.89 2.85; Al 0.01 -3.05 1.15; N -2.85 -0.45 -1.75; N -1.73 2.53 -1.47; Al -2.40 1.25 2.13; N 1.06 -2.37 -2.28; Al 3.46 -0.02 -0.07; Al -2.16 1.08 -2.52; N 2.32 1.49 2.23; Al 2.32 2.66 0.69"}, "cell 2": {"from_its_crystal_eV": 4.24, "film's_bonds_changed": {"broken": {"Al–N": 4}, "made": {"Al–N": 2}}, "neighbours_Å": "N 2.03, N 2.06, N 2.39, Al 2.47, Al 2.52, Al 2.53", "guest's_Bader_charge_e": -0.44, "cell's_moment_μB": 3.0, "guest's_Hirshfeld_moment_μB": 2.05, "highest_filled_level": {"over_the_film's_valence_edge_eV": 1.15, "share_on_the_guest": 0.53}, "lowest_empty_level": {"over_the_film's_valence_edge_eV": 2.42, "share_on_the_guest": 0.58}, "atoms_within_3.6_Å_of_the_guest_xyz": "N -0.03 0.82 -1.86; N -0.70 -0.83 1.76; N -0.47 2.11 1.01; Al 2.38 0.66 -0.08; Al 1.38 -1.98 -0.74; Al -1.89 0.93 -1.40; Al -0.71 0.97 2.46; N 2.64 -1.10 0.39; Al -2.41 -1.35 0.94; N -2.96 0.25 0.10; Al 0.26 -0.74 -2.90; Al 1.06 3.00 0.58; Al 1.29 2.11 -2.34; Al -0.02 -2.34 2.57; N 2.70 2.01 1.14; N 2.01 -1.54 -2.50"}, "cell 3": {"from_its_crystal_eV": 3.71, "film's_bonds_changed": {"broken": {"Al–N": 5}, "made": {"Al–N": 2}}, "neighbours_Å": "N 1.83, N 2.09, Al 2.36, Al 2.38, N 2.50, Al 3.09", "guest's_Bader_charge_e": -0.7, "cell's_moment_μB": 1.0, "guest's_Hirshfeld_moment_μB": 0.56, "highest_filled_level": {"over_the_film's_valence_edge_eV": 1.18, "share_on_the_guest": 0.45}, "lowest_empty_level": {"over_the_film's_valence_edge_eV": 2.46, "share_on_the_guest": 0.41}, "atoms_within_3.6_Å_of_the_guest_xyz": "N 1.24 -1.27 0.44; N -0.83 1.81 0.63; Al 0.95 -0.02 -2.16; Al -1.61 -1.41 -1.05; N -0.08 1.49 -2.00; Al 0.13 -2.72 0.45; Al 0.07 2.81 -0.77; Al -2.10 -1.36 1.81; Al 0.03 2.56 2.05; Al -1.78 1.21 -2.50; Al 2.94 -1.12 1.03; Al -2.61 1.63 1.29; N -0.65 -2.61 2.08; N -2.58 -0.41 -2.23; N -3.09 -1.58 0.24"}}}, "+1": {"mean_from_its_crystal_eV": {"r²SCAN": 3.96, "r²SCAN+rVV10": 3.92, "PBEsol": 3.69}, "mean_from_the_free_atom_eV": {"r²SCAN": -3.54, "r²SCAN+rVV10": -4.04, "PBEsol": -5.1, "HSE06": -3.31, "DD-PBE0": -3.34}, "r²SCAN_lowest_sites": {"cell 1": {"from_its_crystal_eV": 4.03, "charge_correction_in_that_eV": 0.13, "film's_bonds_changed": {"broken": {"Al–N": 3}, "made": {"Al–N": 3}}, "neighbours_Å": "N 1.74, N 1.99, Al 2.54, Al 2.68", "guest's_Bader_charge_e": -0.14, "cell's_moment_μB": 0, "highest_filled_level": {"over_the_film's_valence_edge_eV": 0.63, "share_on_the_guest": 0.65}, "lowest_empty_level": {"over_the_film's_valence_edge_eV": 2.33, "share_on_the_guest": 0.49}, "atoms_within_3.6_Å_of_the_guest_xyz": "N 1.68 -0.38 0.25; N -1.66 -0.14 1.09; Al 0.08 2.34 -1.00; Al 0.60 -0.58 -2.55; Al 1.62 -0.19 2.15; Al -2.53 -1.33 -0.11; N 0.39 -1.62 2.37; N -1.41 -2.82 -0.18; Al 0.05 -3.01 1.10; Al -1.24 -0.88 2.85; N -2.80 -0.44 -1.74; N -1.70 2.54 -1.46; Al -2.39 1.26 2.13; Al -2.12 1.09 -2.52; Al 3.50 -0.08 -0.11; N 0.68 3.48 0.33; N 1.12 -2.44 -2.35; N 2.36 1.51 2.25"}, "cell 2": {"from_its_crystal_eV": 4.02, "charge_correction_in_that_eV": 0.17, "film's_bonds_changed": {"broken": {"Al–N": 5}, "made": {"Al–N": 2}}, "neighbours_Å": "N 1.77, N 2.02, Al 2.40, N 2.46, Al 2.52, Al 2.54", "guest's_Bader_charge_e": -0.33, "cell's_moment_μB": 0, "highest_filled_level": {"over_the_film's_valence_edge_eV": 0.14, "share_on_the_guest": 0.41}, "lowest_empty_level": {"over_the_film's_valence_edge_eV": 2.01, "share_on_the_guest": 0.51}, "atoms_within_3.6_Å_of_the_guest_xyz": "N 0.49 0.87 -1.46; N -0.54 -0.85 1.75; Al -2.00 0.85 -1.03; N -0.38 2.11 1.21; Al 2.45 0.61 0.10; Al 1.46 -2.00 -0.53; Al 0.35 -0.87 -2.64; Al -0.61 0.95 2.63; N 2.70 -1.14 0.60; Al -2.38 -1.42 1.13; N -3.05 0.15 0.37; Al 1.14 3.01 0.79; N 2.11 -1.58 -2.28; Al 1.59 2.25 -2.17; N -2.78 -0.44 -2.14"}, "cell 3": {"from_its_crystal_eV": 3.84, "charge_correction_in_that_eV": 0.2, "film's_bonds_changed": {"broken": {"Al–N": 4}, "made": {"Al–N": 2}}, "neighbours_Å": "N 1.76, N 2.05, Al 2.36, Al 2.43, N 2.44, Al 3.22", "guest's_Bader_charge_e": -0.21, "cell's_moment_μB": 0, "highest_filled_level": {"over_the_film's_valence_edge_eV": 0.1, "share_on_the_guest": 0.37}, "lowest_empty_level": {"over_the_film's_valence_edge_eV": 1.3, "share_on_the_guest": 0.48}, "atoms_within_3.6_Å_of_the_guest_xyz": "N 1.13 -1.28 0.43; N -0.85 1.75 0.64; Al 0.93 -0.02 -2.17; Al -1.66 -1.43 -1.05; N -0.12 1.46 -1.94; Al 0.02 -2.83 0.43; Al 0.04 2.81 -0.75; Al -2.19 -1.42 1.89; Al -0.01 2.53 2.07; Al 2.89 -1.17 1.04; Al -1.80 1.21 -2.52; Al -2.66 1.61 1.33; N -0.70 -2.63 2.07; N -2.61 -0.39 -2.19; N -3.09 -1.58 0.26; N 1.72 2.00 2.42"}}}, "+2": {"mean_from_its_crystal_eV": {"r²SCAN": 4.56, "r²SCAN+rVV10": 4.51, "PBEsol": 4.26}, "mean_from_the_free_atom_eV": {"r²SCAN": -2.94, "r²SCAN+rVV10": -3.45, "PBEsol": -4.53, "HSE06": -2.89, "DD-PBE0": -2.92}, "r²SCAN_lowest_sites": {"cell 1": {"from_its_crystal_eV": 4.69, "charge_correction_in_that_eV": 0.67, "film's_bonds_changed": {"broken": {"Al–N": 4}, "made": {"Al–N": 1}}, "neighbours_Å": "N 1.88, N 2.08, N 2.10, N 2.37, Al 2.37, Al 2.69", "guest's_Bader_charge_e": 0.45, "cell's_moment_μB": 1.0, "guest's_Hirshfeld_moment_μB": 0.72, "highest_filled_level": {"over_the_film's_valence_edge_eV": 0.51, "share_on_the_guest": 0.52}, "lowest_empty_level": {"over_the_film's_valence_edge_eV": 1.69, "share_on_the_guest": 0.43}, "atoms_within_3.6_Å_of_the_guest_xyz": "N -1.15 0.02 -1.49; N 1.14 -1.36 -1.10; N 0.67 1.39 1.43; N 0.81 -1.56 1.59; Al -0.80 -2.14 0.64; Al 0.90 2.49 -0.13; Al -2.14 0.15 1.63; Al 1.81 0.01 2.06; N 2.03 1.45 -1.35; Al -2.18 1.45 -1.11; Al 2.24 -1.92 0.31; N -0.89 2.80 -0.64; Al 2.06 -0.27 -2.31; Al -0.74 -0.60 -3.12; N 3.15 -0.40 0.80; N -2.41 -1.78 1.46; N -3.00 1.48 0.56; Al 0.48 -2.89 -1.84"}, "cell 2": {"from_its_crystal_eV": 4.07, "charge_correction_in_that_eV": 0.66, "film's_bonds_changed": {"broken": {"Al–N": 3}, "made": {"Al–N": 1}}, "neighbours_Å": "N 1.85, N 1.92, N 2.08, Al 2.46, Al 2.50", "guest's_Bader_charge_e": 0.43, "cell's_moment_μB": 1.0, "guest's_Hirshfeld_moment_μB": 0.66, "highest_filled_level": {"over_the_film's_valence_edge_eV": 0.36, "share_on_the_guest": 0.52}, "lowest_empty_level": {"over_the_film's_valence_edge_eV": 1.8, "share_on_the_guest": 0.51}, "atoms_within_3.6_Å_of_the_guest_xyz": "N -0.78 0.72 -1.51; N -1.17 -0.17 1.52; N 2.04 -0.34 0.26; Al 1.98 1.43 -0.30; Al 1.36 -1.87 -0.95; Al -2.03 1.95 -0.82; Al -0.13 -0.20 -3.01; Al -0.54 -1.67 2.46; Al -1.22 1.65 2.22; N -1.15 2.80 0.71; Al -2.95 -0.66 0.76; N 1.58 -0.98 -2.58; Al 2.34 -0.91 2.13; N 1.24 -2.35 2.24; N 0.21 -3.41 -0.86; N -3.43 0.98 -0.02; Al -1.40 -3.29 0.12"}, "cell 3": {"from_its_crystal_eV": 4.93, "charge_correction_in_that_eV": 0.82, "film's_bonds_changed": {"broken": {"Al–N": 3}, "made": {"Al–N": 2}}, "neighbours_Å": "N 1.84, N 1.98, N 2.12, Al 2.44, Al 2.50, Al 3.09", "guest's_Bader_charge_e": 0.33, "cell's_moment_μB": 1.0, "guest's_Hirshfeld_moment_μB": 0.6, "highest_filled_level": {"over_the_film's_valence_edge_eV": -0.36, "share_on_the_guest": 0.38}, "lowest_empty_level": {"over_the_film's_valence_edge_eV": 0.54, "share_on_the_guest": 0.43}, "atoms_within_3.6_Å_of_the_guest_xyz": "N 1.37 -1.21 -0.20; N -0.71 1.74 0.62; N 0.06 1.16 -1.78; Al -1.61 -1.48 -1.09; Al 1.21 -0.26 -2.17; Al 0.20 -2.85 0.21; Al 0.24 2.75 -0.82; Al -2.07 -1.44 1.79; N -0.48 -2.56 1.87; Al 0.18 2.49 2.02; Al -1.60 1.12 -2.59; Al -2.54 1.58 1.28; Al 3.02 -1.20 0.82; N -2.46 -0.45 -2.28; N -3.01 -1.64 0.19; N 1.91 1.96 2.32"}}}, "+3": {"mean_from_its_crystal_eV": {"r²SCAN": 5.45, "r²SCAN+rVV10": 5.37, "PBEsol": 4.99}, "mean_from_the_free_atom_eV": {"r²SCAN": -2.05, "r²SCAN+rVV10": -2.59, "PBEsol": -3.8, "HSE06": -2.2, "DD-PBE0": -2.23}, "r²SCAN_lowest_sites": {"cell 1": {"from_its_crystal_eV": 5.64, "charge_correction_in_that_eV": 1.6, "film's_bonds_changed": {"broken": {"Al–N": 4}, "made": {"Al–N": 1}}, "neighbours_Å": "N 1.78, N 1.99, N 2.12, Al 2.39, N 2.43, N 2.81, Al 2.84", "guest's_Bader_charge_e": 0.81, "cell's_moment_μB": 0, "highest_filled_level": {"over_the_film's_valence_edge_eV": -0.73, "share_on_the_guest": 0.45}, "lowest_empty_level": {"over_the_film's_valence_edge_eV": 0.71, "share_on_the_guest": 0.54}, "atoms_within_3.6_Å_of_the_guest_xyz": "N -1.21 0.08 -1.31; N 1.19 -1.28 -0.94; N 0.59 1.36 1.51; Al -0.80 -2.10 0.80; N 0.80 -1.52 1.72; Al 0.89 2.53 0.00; N 2.03 1.51 -1.22; Al 1.79 0.05 2.20; Al -2.18 0.20 1.81; Al -2.21 1.58 -0.98; Al 2.27 -1.90 0.48; N -0.89 2.86 -0.52; Al 2.10 -0.20 -2.19; Al -0.75 -0.56 -2.98; N 3.14 -0.34 0.94; Al 0.50 -2.84 -1.68; N -2.40 -1.70 1.61; N -2.96 1.52 0.71"}, "cell 2": {"from_its_crystal_eV": 4.22, "charge_correction_in_that_eV": 1.08, "film's_bonds_changed": {"broken": {"Al–N": 9}, "made": {"Al–N": 10}}, "neighbours_Å": "N 1.90, N 1.92, N 2.05, N 2.44", "guest's_Bader_charge_e": 1.17, "cell's_moment_μB": 2.0, "guest's_Hirshfeld_moment_μB": 1.35, "highest_filled_level": {"over_the_film's_valence_edge_eV": 0.19, "share_on_the_guest": 0.49}, "lowest_empty_level": {"over_the_film's_valence_edge_eV": 1.57, "share_on_the_guest": 0.55}, "atoms_within_3.6_Å_of_the_guest_xyz": "N 1.56 0.29 -1.04; N 0.16 -0.66 1.80; N -1.21 -0.46 -1.58; N -2.30 0.26 0.75; Al 0.65 -0.75 -2.48; Al -2.30 -1.31 -0.35; Al -1.60 -0.33 2.38; Al -2.27 1.97 -0.03; Al 0.73 1.02 2.81; Al 2.19 2.07 -1.05; Al -1.43 1.14 -2.65; N -1.72 -2.97 0.18; N -1.62 2.69 -1.66; Al 1.52 -1.43 2.87; N 1.00 2.69 2.16"}, "cell 3": {"from_its_crystal_eV": 6.51, "charge_correction_in_that_eV": 1.79, "film's_bonds_changed": {"broken": {"Al–N": 3}, "made": {"Al–N": 2}}, "neighbours_Å": "N 1.82, N 1.85, N 2.07, Al 2.48, Al 3.17", "guest's_Bader_charge_e": 0.75, "cell's_moment_μB": 0, "lowest_empty_level": {"over_the_film's_valence_edge_eV": -0.06, "share_on_the_guest": 0.47}, "atoms_within_3.6_Å_of_the_guest_xyz": "N 1.32 -1.23 -0.26; N -0.72 1.56 0.71; N 0.08 1.04 -1.79; Al -1.61 -1.55 -1.09; Al 1.25 -0.35 -2.23; Al 0.33 2.69 -0.93; Al 0.16 -2.97 0.18; Al 0.21 2.42 2.03; Al -2.10 -1.55 1.80; Al -1.59 1.02 -2.63; N -0.48 -2.63 1.84; Al -2.60 1.48 1.30; Al 3.02 -1.28 0.78; N -2.45 -0.55 -2.30; N -2.99 -1.72 0.18; N 1.93 1.87 2.30"}}}, "+4": {"mean_from_its_crystal_eV": {"r²SCAN": 6.63, "r²SCAN+rVV10": 6.52, "PBEsol": 6.04}, "mean_from_the_free_atom_eV": {"r²SCAN": -0.87, "r²SCAN+rVV10": -1.44, "PBEsol": -2.75, "HSE06": -1.28, "DD-PBE0": -1.31}, "r²SCAN_lowest_sites": {"cell 1": {"from_its_crystal_eV": 7.33, "charge_correction_in_that_eV": 2.67, "film's_bonds_changed": {"broken": {"Al–N": 5}, "made": {"Al–N": 2}}, "neighbours_Å": "N 1.79, N 1.89, N 2.16, N 2.26, Al 2.58, Al 3.09", "guest's_Bader_charge_e": 1.38, "cell's_moment_μB": 1.0, "guest's_Hirshfeld_moment_μB": 0.71, "highest_filled_level": {"over_the_film's_valence_edge_eV": -0.98, "share_on_the_guest": 0.38}, "lowest_empty_level": {"over_the_film's_valence_edge_eV": 0.08, "share_on_the_guest": 0.56}, "atoms_within_3.6_Å_of_the_guest_xyz": "N -1.28 0.16 -1.24; N 1.20 -1.10 -0.96; N 0.45 1.48 1.51; N 0.78 -1.29 1.68; Al -0.75 -2.26 0.99; Al 0.80 2.67 0.00; Al 1.75 0.27 2.19; N 1.99 1.70 -1.23; Al 2.29 -1.71 0.51; Al -2.22 1.72 -0.98; Al 2.09 0.03 -2.22; Al -2.35 0.45 1.95; Al -0.79 -0.38 -2.97; N -2.35 -1.42 1.59; Al 0.48 -2.67 -1.73; N -0.95 3.06 -0.54; N 3.11 -0.13 0.94; N -2.98 1.70 0.73; N -0.43 -3.50 -0.37"}, "cell 2": {"from_its_crystal_eV": 5.36, "charge_correction_in_that_eV": 2.18, "film's_bonds_changed": {"broken": {"Al–N": 9}, "made": {"Al–N": 10}}, "neighbours_Å": "N 1.84, N 1.84, N 1.99, N 2.52", "guest's_Bader_charge_e": 1.47, "cell's_moment_μB": 1.0, "guest's_Hirshfeld_moment_μB": 0.71, "highest_filled_level": {"over_the_film's_valence_edge_eV": -0.68, "share_on_the_guest": 0.49}, "lowest_empty_level": {"over_the_film's_valence_edge_eV": 0.26, "share_on_the_guest": 0.49}, "atoms_within_3.6_Å_of_the_guest_xyz": "N 0.08 -0.65 1.72; N 1.50 0.33 -1.02; N -1.20 -0.39 -1.53; N -2.39 0.32 0.73; Al 0.60 -0.71 -2.53; Al -2.39 -1.26 -0.36; Al -1.70 -0.28 2.35; Al 0.69 1.12 2.84; Al -2.41 2.04 -0.02; Al 2.14 2.14 -1.06; Al -1.48 1.21 -2.64; N -1.78 -2.90 0.18; Al 1.48 -1.37 2.89; N -1.68 2.73 -1.63"}, "cell 3": {"from_its_crystal_eV": 7.2, "charge_correction_in_that_eV": 2.19, "film's_bonds_changed": {"broken": {"Al–N": 6}, "made": {"Al–N": 5}}, "neighbours_Å": "N 2.02, N 2.08, N 2.10, N 2.12, N 2.49, N 2.73, Al 2.76", "guest's_Bader_charge_e": 1.63, "cell's_moment_μB": 3.0, "guest's_Hirshfeld_moment_μB": 2.04, "highest_filled_level": {"over_the_film's_valence_edge_eV": -0.73, "share_on_the_guest": 0.43}, "lowest_empty_level": {"over_the_film's_valence_edge_eV": 0.45, "share_on_the_guest": 0.58}, "atoms_within_3.6_Å_of_the_guest_xyz": "N 0.49 -1.40 1.37; N 1.81 -0.35 -0.96; N -0.75 -1.45 -1.31; N -0.04 1.43 1.57; N -1.23 1.93 -0.98; Al 0.67 0.04 2.58; Al 0.74 -1.01 -2.40; N -2.41 -0.57 1.14; Al -2.63 0.80 -0.20; Al -1.19 -2.05 1.42; Al -0.10 2.77 0.30; N 0.30 0.49 -3.41; Al 1.41 -2.99 1.05; Al -2.35 -1.27 -2.23; Al 3.10 1.07 -1.18; Al -0.85 -3.34 -1.00"}}}}, "run_times": ["the guest's starting places, by geometry alone, 3 runs: 6 to 15 s each on 4 vCPUs (AMD EPYC 9755).", "relaxations with a learned potential, and not DFT, 30 runs (109 atoms): 3 to 13 s each on one shared H100.", "relaxations at each charge, in r²SCAN at the searches' cutoff, in our DFT code, 3 runs (109 atoms): 212 to 256 s each on one H100.", "single points in r²SCAN, then r²SCAN+rVV10, then PBEsol, with the search for lower states, in our DFT code, 18 runs (108 to 109 atoms): 38 to 303 s each on 8 vCPUs (AMD EPYC, AMD EPYC 9755).", "single points in HSE06, then DD-PBE0, with the search for lower states, in our DFT code, 3 runs (108 atoms): 12 to 17 s each on one H200.", "single points in HSE06, then DD-PBE0, with the search for lower states, in our DFT code, 15 runs (109 atoms): 21 to 50 s each on one H100.", "relaxations of the film with the guest taken out, in r²SCAN at the searches' cutoff, in our DFT code, 3 runs (108 atoms): 329 to 523 s each on 4 vCPUs (AMD EPYC 9755).", "single points in r²SCAN, with the search for lower states, in our DFT code, 3 runs (108 atoms): 143 to 239 s each on 8 vCPUs (AMD EPYC 9755).", "the free atom in r²SCAN, in our DFT code (1 atoms): 25 s on 8 vCPUs (AMD EPYC).", "the free atom in r²SCAN+rVV10, in our DFT code (1 atoms): 38 s on 8 vCPUs (AMD EPYC).", "the free atom in PBEsol, in our DFT code (1 atoms): 18 s on 8 vCPUs (AMD EPYC).", "the free atom in HSE06, in our DFT code (1 atoms): 29 s on 8 vCPUs (AMD EPYC).", "the free atom in DD-PBE0, in our DFT code (1 atoms): 44 s on 8 vCPUs (AMD EPYC 9755).", "the guest's own crystal, relaxed in r²SCAN, in our DFT code (2 atoms): 18 s on 8 vCPUs (AMD EPYC).", "the guest's own crystal, relaxed in r²SCAN+rVV10, in our DFT code (2 atoms): 19 s on 8 vCPUs (AMD EPYC).", "the guest's own crystal, relaxed in PBEsol, in our DFT code (2 atoms): 13 s on 8 vCPUs (AMD EPYC)."]}